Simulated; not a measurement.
{"formula": "BaAl4Se7", "space_group": "Pc", "property": "electric field gradients and quadrupole couplings", "method": {"name": "r²SCAN+rVV10", "program": "dft", "known_error": "In our tests on 74 crystals, 83 quadrupole couplings of various elements lay typically 10% from the measured ones, and within 25% four times in five, though small ones can be far off."}, "notes": ["The gradients are for atoms at rest. Vzz is the tensor's principal value of largest size. A coupling is the size of eQVzz/h, for the isotope's tabulated quadrupole moment Q (Stone, IAEA, INDC(NDS)-0833, 2021). A site's number counts its element's sites in the structure's order.", "The remaining notes are on the crystal's structure and ground state.", "The gap in r²SCAN+rVV10 is typically 20 to 30% too narrow, by our tests."], "caution": "Some of these results are doubtful; see the notes after them.", "structure": {"cell": {"a": 7.652, "b": 6.523, "c": 14.704, "beta": 121.17}, "sites": [["Ba", "2a", 0, 0.1444, 0], ["Al", "2a", 0.0739, 0.3452, 0.3184], ["Al", "2a", 0.3296, 0.1345, 0.8209], ["Al", "2a", 0.559, 0.338, 0.3051], ["Al", "2a", 0.5652, 0.4882, 0.0445], ["Se", "2a", 0.0025, -0.0003, 0.2673], ["Se", "2a", 0.2393, 0.394, 0.5025], ["Se", "2a", 0.2402, 0.4791, 0.739], ["Se", "2a", 0.4703, 0.0125, 0.2253], ["Se", "2a", 0.5596, 0.1358, 0.0061], ["Se", "2a", 0.7481, 0.4745, 0.7401], ["Se", "2a", 0.7788, 0.3522, 0.4913]], "relaxed_in": "r²SCAN+rVV10", "starting_structure": "a measured one from the Crystallography Open Database"}, "values": {"sites": {"Ba": {"Vzz_1e21_V_per_m2": -3.93, "asymmetry": 0.88, "isotope": "137Ba", "quadrupole_coupling_size_MHz": 22.5, "highest_NQR_line_MHz": 12.6}, "Al1": {"Vzz_1e21_V_per_m2": -1.58, "asymmetry": 0.92, "Vzz_axis": "at 35° to its shortest bond (to Se)", "isotope": "27Al", "quadrupole_coupling_size_MHz": 5.59, "highest_NQR_line_MHz": 1.5}, "Al2": {"Vzz_1e21_V_per_m2": 2.3, "asymmetry": 0.22, "Vzz_axis": "towards a neighbouring Se", "isotope": "27Al", "quadrupole_coupling_size_MHz": 8.17, "highest_NQR_line_MHz": 2.43}, "Al3": {"Vzz_1e21_V_per_m2": -1.74, "asymmetry": 0.41, "Vzz_axis": "at 28° to its shortest bond (to Se)", "isotope": "27Al", "quadrupole_coupling_size_MHz": 6.17, "highest_NQR_line_MHz": 1.79}, "Al4": {"Vzz_1e21_V_per_m2": 2.06, "asymmetry": 0.37, "Vzz_axis": "towards a neighbouring Se", "isotope": "27Al", "quadrupole_coupling_size_MHz": 7.31, "highest_NQR_line_MHz": 2.14}, "Se1": {"Vzz_1e21_V_per_m2": -11.4, "asymmetry": 0.94}, "Se2": {"Vzz_1e21_V_per_m2": -13.6, "asymmetry": 0.71}, "Se3": {"Vzz_1e21_V_per_m2": -11.4, "asymmetry": 0.16}, "Se4": {"Vzz_1e21_V_per_m2": -12.5, "asymmetry": 0.68}, "Se5": {"Vzz_1e21_V_per_m2": -13.9, "asymmetry": 0.7}, "Se6": {"Vzz_1e21_V_per_m2": -13.9, "asymmetry": 0.06}, "Se7": {"Vzz_1e21_V_per_m2": -16.1, "asymmetry": 0.62}}}, "ground_state": {"method": "r²SCAN+rVV10", "program": "dft", "energy_above_hull_meV_per_atom": 14, "magnetic_order": "none"}, "notes_on_the_results": {"notes": ["By Löwdin's projections, Al2's p orbital along the axis of Vzz holds 0.51 electrons, and the two across it 0.59 each on average; Al3's p orbital along the axis of Vzz holds 0.59 electrons, and the two across it 0.55 each on average; Al4's p orbital along the axis of Vzz holds 0.51 electrons, and the two across it 0.58 each on average. These counts move charge from anions to cations, so they compare only between sites with like neighbours, and to about 0.03 electron. In our tests an imbalance of under 0.2 electron followed the gradient poorly.", "Where the asymmetry is near 1, Vzz's sign and axis say little."]}, "run_times": {"this_property": ["r²SCAN+rVV10 single point with electric field gradients (24 atoms, 64 k-points): 25 s on 16 vCPUs (AMD EPYC).", "r²SCAN+rVV10 single point (24 atoms, 64 k-points): 35 s on 16 vCPUs (AMD EPYC).", "Together these used 16 vCPU-minutes."]}}